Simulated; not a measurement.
{"formula": "CsS3", "space_group": "P-1", "property": "Bader charges", "method": {"name": "r²SCAN+rVV10, with Bader's analysis of the density", "program": "our DFT code", "known_error": "In our tests on over 100 crystals, our DFT code's and VASP's mean charges of an element differed by 0.01 e in the median, and by about 0.3 e at most, in perchlorates, where our DFT code's match a calculation with all the electrons."}, "notes": ["Sites are numbered by element in the order of the structure's list, and are given only where an element's atoms differ by 0.05 e or more.", "A Bader charge is not an oxidation state: in a salt it's usually smaller, and in an alloy it also counts how the atoms share the space.", "Our own script averages the atoms' charges, and gives any maximum of the density on a bond between two like atoms of a non-metal or metalloid to those atoms.", "The remaining notes are on the crystal's structure and ground state.", "The gap in r²SCAN+rVV10 is typically 20 to 30% too narrow, by our tests."], "values": {"mean_charges_e": {"Cs": 0.82, "S": -0.27}, "charges_of_unlike_sites_e": {"S1": -0.09, "S2": -0.12, "S3": -0.15, "S4": -0.56, "S5": -0.59, "S6": -0.13}, "mean_basin_volumes_Å3": {"Cs": 37.0, "S": 27.9}}, "structure": {"cell": {"a": 4.598, "b": 9.148, "c": 11.563, "alpha": 85.32, "beta": 84.54, "gamma": 89.32}, "sites": [["Cs", "2i", 0.0491, 0.3292, 0.403], ["Cs", "2i", 0.1024, 0.6957, 0.1128], ["S", "2i", 0.2015, 0.0097, 0.7082], ["S", "2i", 0.3598, 0.213, 0.133], ["S", "2i", 0.3604, 0.9677, 0.8712], ["S", "2i", 0.4163, 0.6078, 0.8322], ["S", "2i", 0.4702, 0.3479, 0.6468], ["S", "2i", 0.495, 0.1365, 0.5994]], "relaxed_in": "r²SCAN+rVV10", "starting_structure": "a measured one from the Crystallography Open Database"}, "ground_state": {"method": "r²SCAN+rVV10", "program": "our DFT code", "energy_above_hull_meV_per_atom": 0, "magnetic_order": "none"}, "run_times": {"this_property": ["Our DFT code, r²SCAN+rVV10 single point with Bader charges (16 atoms, 84 k-points): 15 s on 16 vCPUs (AMD EPYC)."]}}